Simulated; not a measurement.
{"formula": "BiB3O6", "space_group": "Pca2_1", "property": "point defect", "of": {"defect": "Cl on O's site", "site": ["O", "4a", 0.2116, 0.3093, 0.5374]}, "method": {"name": "r²SCAN supercell at one k-point, searched from several starting structures in PBEsol, corrected for its size, and set against HSE06's band edges", "program": "VASP 6.6.1, with our DFT code for the band edges and the permittivity, and pydefect 0.10.1 for the correction"}, "notes": ["Only the nearest neighbours are listed, so longer bonds may be left out. In such a compound of Bi, HSE06's gap may be too wide as well as too narrow, and the levels' depths err with it. The edges' error also passes into the formation energies of charged states, and of those with a shallow or localised carrier.", "The remaining notes are on the crystal's structure and ground state.", "With spin–orbit coupling a gap in r²SCAN is usually too narrow, so it needn't be nearer the real one than the gap without."], "caution": "Some of these results are doubtful; see the notes after them.", "values": {"host_band_gap_eV": 5.37, "stable_charges": [1, 0], "further_charges_may_be_stable": true, "transition_levels": [{"charges": "+1/0", "above_valence_band_eV": 4.48, "below_conduction_band_eV": 0.89, "kind": "electron localised at the defect"}], "formation_energy_with_fermi_level_at_valence_band_top_eV": {"+1": -0.15, "0": 4.33}, "formation_energy_with_fermi_level_in_mid_gap_eV": 2.53, "growth_for_these_energies": {"favours_the_defect": "most", "chemical_potentials_from_elements_at_0_K_eV": {"Cl": -1.58, "O": -2.66}, "in_equilibrium_with": ["elemental Bi", "solid B₂O₃ from the Materials Project", "solid BiOCl from the Materials Project"]}, "unpaired_electrons": {"+1": 0, "0": 1}, "capture_of_a_carrier": {"charge_before": 0, "captures": "hole", "zero_phonon_line_eV": 4.48, "relaxation_energy_eV": 0.98, "mean_phonon_energy_meV": 76, "huang_rhys_factor": 12.9, "classical_barrier_to_nonradiative_capture_eV": 3.13, "emission_peak_if_radiative_eV": 3.5, "emission_width_at_300_K_eV": 0.68}}, "structure": {"cell": {"a": 18.464, "b": 4.461, "c": 4.288}, "sites": [["Bi", "4a", 0.1622, 0.1548, 0], ["B", "4a", 0.0016, 0.8245, 0.0808], ["B", "4a", 0.0723, 0.6717, 0.5529], ["B", "4a", 0.2128, 0.634, 0.5298], ["O", "4a", 0.0181, 0.8722, 0.7263], ["O", "4a", 0.0602, 0.3617, 0.628], ["O", "4a", 0.0679, 0.7365, 0.2231], ["O", "4a", 0.1458, 0.7572, 0.6621], ["O", "4a", 0.2116, 0.3093, 0.5374], ["O", "4a", 0.2244, 0.7466, 0.2114]], "relaxed_in": "r²SCAN", "starting_structure": "a calculated one from the Materials Project"}, "ground_state": {"method": "r²SCAN", "program": "our DFT code", "energy_above_hull_meV_per_atom": 0, "magnetic_order": "none"}, "notes_on_the_results": {"notes": ["Charges from +1 to −1 were calculated, in a supercell of 160 atoms whose images lie 8.9 Å apart. There, at one mean-value k-point, away from Γ, VASP relaxed eleven defect structures with PBEsol, and then, with r²SCAN, the best at each charge that the defect held. A relaxation stops, often at its first step in the second functional, once it is predicted to gain under 4 meV more in the first or 8 meV in the second, and that gain is counted. One that runs out of steps may have up to 50 meV left. The size correction (after Kumagai and Oba) uses a static permittivity of 16 to 27 by axis. Of three sites it is on the one that is lowest at a charge of +1, by 0.66 and 1.31 eV in PBEsol. Its other charges were started only there, and on another site its levels may differ. Of the six sites that O has, only three were calculated.", "Aligned by the mean electrostatic potential, HSE06's valence-band top lies 0.68 eV below r²SCAN's, and its conduction-band bottom 0.25 eV above r²SCAN's, whose gap is 4.45 eV with the supercell's settings. These values leave out spin–orbit coupling, which narrows the ground state's gap by 1.05 eV. Unless it is said below, a deep level stays put while those edges move, so its depth changes by that edge's shift.", "At the level (+1/0) the electron is localised on a single Bi (one with 1 Cl and 4 O neighbours). Its energy is taken from the orbital that it fills, in the distorted cell with that orbital empty, since r²SCAN would spread it out, and moves with the conduction-band bottom from r²SCAN to HSE06. It isn't known whether the defect can turn negative, since no starting structure put a second electron into the first one's distortion.", "At a charge of +1, it has 1 B at 1.92 Å and 3 Bi at 2.69 to 2.77 Å, where O had 1 B at 1.45 Å and 3 Bi at 2.29 to 2.57 Å. At a charge of 0 the defect has the localised electron. 66% of its orbital is on one Bi. The Bi's 4 bonds to O, of 2.24 to 2.55 Å, change by between −0.01 and +0.29 Å, and its bond to Cl, of 2.69 Å, lengthens by 0.07 Å.", "At a charge of 0 the defect can capture a hole from the valence-band top, which frees 4.48 eV. The atoms then move, by 3.4 amu^½ Å in mass-weighted distance, and give 0.98 eV to phonons, so the emission peaks at 3.50 eV. Of that relaxation, 0.24 eV is the correction for the cell's size, mostly for the ions' polarisation beyond it. The motion and its forces are only those within the cell. By the forces that set off that motion, the phonons' mean energy is 76 meV, and so the Huang–Rhys factor is 13. That makes the band 0.64 eV wide at half its height in the cold, and 0.68 eV at 300 K. The two states' parabolas cross 3.1 eV up, which is the classical barrier to capture without light. Any error in HSE06's gap passes into these energies. Stiff modes rule the phonons' mean energy, so the Huang–Rhys factor is a lower bound. The hole is taken from its band's edge, though by this method it first traps itself in this crystal, by 0.62 eV, which would lower the zero-phonon line by as much. In our tests in GaN, this method's emission peaks were 0.15 to 0.9 eV too low.", "These further numbers aren't settled. A state at a charge of −1 isn't counted, since this method can't put a further, loosely held electron on the same footing as the trapped first one. If it is counted, then by r²SCAN's own states, at +1, 0 and −1, without the trapped one, (0/−1) lies 0.08 eV below the conduction-band bottom.", "By this method an electron also traps itself in the perfect crystal, by 0.61 eV, so no more than the rest of its depth binds it to the defect.", "Cl₂ and O₂ are taken as no richer than at 1000 K and 1 bar, and all else is at 0 K. With the Fermi level less than 0.15 eV above the valence-band top its energy is below zero, so it would form until it had pushed the Fermi level back. The supercell's shape and volume were held, and the strain around this Cl reaches its images, so the formation energies may be too high or too low.", "The remaining notes are on the crystal's structure and ground state.", "Without spin–orbit coupling, a wide gap in r²SCAN of an oxide of Bi is typically within about 10% of the measured edge of absorption."], "on_the_method": {"known_error": "Twenty donors' levels were 0.15 eV from measured ones on average, but the seven deeper than 0.1 eV were 0.4 off and the worst 1.4; formation energies were 0.5 eV off for Schottky and Frenkel pairs, nearly all in halides, and a like calculation of neutral oxygen vacancies was 0.8 eV off."}}, "run_times": {"this_property": ["Our DFT code, r²SCAN single point (40 atoms, 30 k-points): 19 s on 4 vCPUs (AMD EPYC).", "Our DFT code, HSE06 single point with band energies (40 atoms, 18 k-points, bands at 5 k-points): 3.0 min on 16 vCPUs (AMD EPYC).", "Our DFT code, r²SCAN single point with band energies (40 atoms, 50 k-points, bands at 4 k-points): 15 s on 16 vCPUs (AMD EPYC).", "Our DFT code, r²SCAN DFPT Γ-point phonons, permittivity and Born charges with their ground state (40 atoms, 30 k-points, further k-points of its own for the field's response): 2.3 min on 16 vCPUs (AMD EPYC).", "pydefect, finite-size charge corrections, 20 runs: 3 to 11 s each on 4 vCPUs (AMD EPYC), summing to 87 s.", "Its runs, timed or not, include those on the perfect crystal, and any on an element, but not those behind its hull of competing phases."]}}